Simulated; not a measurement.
{"film": "amorphous InGaZnO₄ of low density (5.24 g/cm³)", "atoms_in_a_cell": {"In": 24, "Ga": 24, "Zn": 24, "O": 96}, "method": "Plane-wave PAW calculations in our DFT code, on periodic amorphous cells of about 72 metal atoms, which a learned potential quenched and r²SCAN relaxed. The other methods are single points there, and the nuclei are at rest. DD-PBE0 has 1/ε∞ of exact exchange, and HISS is a double range-separated hybrid. DD-RSH-CAM has Thomas and Fermi's range here, counting the d shells, which isn't fitted to ε(q) as the published method's is. In the gaps that share is 0.307 and that range 1.26 Å⁻¹, while for ε∞ DD-PBE0's share is 1.11 over r²SCAN's ε∞ of the cell. The structures are from the one k-point (¼, ¼, ¼), and the levels and masses from a 2×2×2 mesh that includes Γ. Permittivities are by perturbation theory, with the field on a shifted 2×2×2 mesh. The middle of the smooth cutoff is at 540 eV, or 510 in the hybrids and 570 in TASK, and the ageing's trials were at 330.", "film's_making": "The film is modelled by 8 cubic, periodic and stoichiometric cells of 168 atoms, with no surface and no hydrogen of their own. A learned potential cooled each from a melt, at 10 K/ps from 1,900 to 700 K, in a swollen box that it then released, which left it less dense, with wider voids. r²SCAN relaxed the cells to zero pressure, though a cube keeps a shear stress of about 1 GPa, and aged them: it put a vacancy (neutral, and +2) or a proton at each O, or a hydride beside each metal atom, relaxed, undid that and relaxed again, and kept any form that was over 0.04 eV lower with no O–O or metal–metal bond. A wider search can still find lower ones. A sputtered or ALD film isn't made so, and its structure may differ.", "definitions": "The gap is from the highest filled level to the lowest empty one. The former is a localised tail state, so it isn't a Tauc gap. An edge's zero is the electrostatic potential within 0.5 Å of the O nuclei, less the free atom's, as a mean. It depends on the PAW datasets, so only changes between films in one method mean anything. Those aren't band offsets, since the zero moves with O's neighbours, as a core level does. The mass is the mean of three at the conduction band's minimum, with no carriers. The ions' part is harmonic and at fixed strain, and one soft mode can raise it greatly, so a film's is its cells' median. A metal atom is bonded to each O within 2.65 Å for In, 2.4 for Ga and 2.5 for Zn. The number of atoms that a state is spread over is the inverse of the sum of their shares' squares. Bragg strength is the mean of the three largest |⟨exp(ik·r)⟩|², and crystal-like atoms are counted by Steinhardt's q₆, each for the more ordered of the cations and the anions. A cell that passed 0.35 or 25% was dropped.", "known_errors": "In one cell of InGaZnO₄, Γ alone gave gaps within 0.05 eV (1.1%) of this mesh's in r²SCAN, TASK, HSE06, PBE0, DD-RSH-CAM and G₀W₀, and finer meshes raised r²SCAN's ε∞ by 0.4%. G₀W₀'s gap there, at Γ, was 21% wider from HSE06 than from r²SCAN. Before any ageing, eight cells of InGaZnO₄ that were three times as large had mean gaps at Γ 11 ± 4% narrower in r²SCAN and 7 ± 2% in HSE06 than eight of this size (with standard errors). So the gap isn't converged in size, probably since a larger cell holds a deeper tail state. In r²SCAN those cells were 1.3 ± 0.8% denser, and their mean bonds 0.1 to 0.2% longer. For ten cells drawn at random across the films, r²SCAN in VASP (at 600 eV, with its own PAW datasets) gave gaps at Γ 1.2 to 2.7% narrower than our DFT code's, and pressures of 0.8 to 1.1 GPa, which our DFT code's stiffnesses turn into 0.8 to 1.2% more volume. With harder datasets, at 750 eV and Γ alone, one of them had −0.6 GPa.", "lab_check": "Against measured films, r²SCAN's densities of InGaZnO₄, In₂O₃ and Ga₂O₃ were 2.3% off and the peaks of six bond lengths 0.9% (root mean squares), within our bars of 5 and 2%. Ten measured gaps, of eight compositions from In:Ga:Zn 1:0:1 to Ga₂O₃, were compared with the nearest of ours. On average HSE06's were 21% too narrow, which misses our bar of 15%, r²SCAN's 56%, TASK's 25% and those of G₀W₀ on r²SCAN 6%, while HISS's were 8% too wide, DD-PBE0's 9% and DD-RSH-CAM's 34%. A measured gap is an extrapolated onset, which leaves out the tail states that set these. HSE06's changes with composition were off by 18% of the measured changes (0.14 eV), within our bar of 50%. With no bar set, for InGaZnO₄ and Ga₂O₃ the root of DD-PBE0's ε∞ was 3 to 5% under the refractive index at 620 to 980 nm, and that ε∞ with the ions' part was 1 and 10% over the static permittivity. The masses and edges weren't checked.", "cell": 6, "structure_in_r²SCAN": {"cube's_side_Å": 13.4899, "positions_Å": ["In 7.931 9.709 9.331", "In 7.588 1.692 0.833", "In 0.392 0.771 5.777", "In 10.325 4.100 12.993", "In 1.858 2.685 2.711", "In 7.191 6.248 9.093", "In 3.569 5.828 3.250", "In 5.749 5.891 6.114", "In 10.269 9.412 12.454", "In 6.815 2.737 7.632", "In 3.456 10.619 13.214", "In 10.204 1.223 9.905", "In 3.865 6.729 13.225", "In 12.384 7.007 11.964", "In 7.043 4.704 2.765", "In 6.689 9.403 12.355", "In 5.441 12.977 12.241", "In 6.644 5.159 12.896", "In 12.713 9.646 10.094", "In 7.729 3.260 10.611", "In 3.832 0.192 1.520", "In 1.474 4.875 10.623", "In 4.916 2.823 0.088", "In 11.684 5.970 6.029", "Ga 11.191 12.240 12.553", "Ga 12.421 8.436 1.738", "Ga 7.074 8.596 6.384", "Ga 12.232 2.682 4.226", "Ga 1.973 2.626 8.054", "Ga 4.174 10.868 3.327", "Ga 7.633 7.387 0.882", "Ga 7.349 10.048 2.381", "Ga 9.773 4.116 7.869", "Ga 10.063 3.258 2.241", "Ga 3.885 3.556 5.466", "Ga 5.602 7.982 3.425", "Ga 1.772 8.785 7.932", "Ga 10.418 10.974 2.188", "Ga 0.135 4.149 0.056", "Ga 8.473 12.144 11.109", "Ga 10.236 9.356 6.558", "Ga 11.400 5.759 3.039", "Ga 12.567 1.432 12.322", "Ga 3.529 6.641 9.359", "Ga 6.851 0.069 9.140", "Ga 2.283 2.179 12.551", "Ga 4.577 1.889 10.010", "Ga 3.587 0.358 4.422", "Zn 13.063 10.961 7.083", "Zn 10.546 11.754 8.363", "Zn 9.573 8.612 3.640", "Zn 2.046 5.670 6.670", "Zn 11.960 11.837 4.561", "Zn 8.233 12.153 0.550", "Zn 9.003 6.856 11.413", "Zn 11.195 4.602 10.283", "Zn 0.204 9.817 13.050", "Zn 10.760 0.435 1.813", "Zn 0.761 6.122 1.645", "Zn 5.082 8.841 8.961", "Zn 4.261 0.813 7.036", "Zn 13.396 6.388 8.606", "Zn 2.220 8.351 11.193", "Zn 1.509 12.749 12.445", "Zn 2.090 11.515 5.893", "Zn 3.406 8.587 5.323", "Zn 10.476 7.431 8.892", "Zn 12.889 2.240 9.008", "Zn 8.658 3.708 5.178", "Zn 10.423 1.425 6.854", "Zn 2.402 8.660 1.911", "Zn 8.809 6.496 5.496", "O 11.642 8.281 0.059", "O 0.008 5.943 13.330", "O 2.421 3.665 6.619", "O 5.614 0.756 0.488", "O 3.890 2.156 11.703", "O 0.224 8.297 8.765", "O 6.006 7.494 13.364", "O 8.096 1.349 9.727", "O 9.867 3.230 11.039", "O 3.408 12.821 13.178", "O 2.613 6.593 1.496", "O 8.618 10.297 11.384", "O 3.127 8.596 12.903", "O 2.470 0.707 3.000", "O 12.809 6.881 2.658", "O 10.319 6.828 4.145", "O 5.694 7.962 5.301", "O 11.366 12.357 2.866", "O 3.279 10.434 1.784", "O 3.148 8.561 9.358", "O 11.131 8.320 10.658", "O 1.436 10.453 7.326", "O 5.557 6.259 2.705", "O 3.005 2.156 0.802", "O 4.580 12.684 3.296", "O 0.578 9.135 1.343", "O 1.080 3.156 9.573", "O 0.522 2.214 4.257", "O 9.578 10.099 8.120", "O 8.890 10.574 3.140", "O 7.933 5.579 0.982", "O 7.631 8.156 2.551", "O 8.756 2.585 6.722", "O 1.583 10.958 12.291", "O 0.045 5.809 6.801", "O 2.716 13.346 5.977", "O 4.409 1.746 5.275", "O 12.186 1.299 10.568", "O 10.983 7.748 7.026", "O 10.986 2.759 8.433", "O 10.790 4.837 1.588", "O 0.907 0.984 12.457", "O 2.538 7.684 6.700", "O 8.058 4.325 8.646", "O 9.866 4.955 6.202", "O 10.112 11.221 0.328", "O 6.326 8.801 10.412", "O 5.510 3.870 6.492", "O 10.234 0.053 8.149", "O 3.324 10.459 4.877", "O 8.645 3.393 3.331", "O 8.675 7.620 9.621", "O 6.141 0.720 7.590", "O 10.805 5.510 8.666", "O 12.312 11.161 8.832", "O 0.570 1.484 7.651", "O 11.923 4.518 4.327", "O 5.383 0.226 10.311", "O 12.092 10.721 12.034", "O 1.563 3.830 12.417", "O 3.795 5.600 5.374", "O 11.411 10.615 5.943", "O 11.797 0.195 13.469", "O 3.014 6.378 11.177", "O 5.753 9.866 3.243", "O 7.210 10.519 0.653", "O 6.243 3.101 1.733", "O 13.007 5.615 10.394", "O 10.574 5.803 11.888", "O 10.159 12.834 11.136", "O 0.662 4.090 1.802", "O 0.107 12.224 5.529", "O 11.350 2.069 2.708", "O 0.361 8.543 11.530", "O 4.663 4.865 13.244", "O 11.791 1.463 5.546", "O 3.376 3.788 3.580", "O 7.537 5.487 11.093", "O 9.407 2.684 0.613", "O 8.729 8.764 5.520", "O 6.892 3.022 12.562", "O 8.597 8.091 12.938", "O 3.453 1.655 8.585", "O 7.624 11.943 9.495", "O 12.243 3.135 12.941", "O 7.541 13.000 12.411", "O 3.629 8.004 3.466", "O 5.855 3.108 9.560", "O 5.177 6.655 8.581", "O 7.453 6.839 7.032", "O 8.803 0.160 1.553", "O 2.103 5.728 8.739", "O 7.368 5.311 4.757", "O 6.438 9.566 7.757", "O 5.210 10.904 12.180", "O 11.177 9.369 2.690"], "greatest_shear_stress_from_being_held_cubic_GPa": 0.8}, "network_in_r²SCAN": {"percent_of_atoms_by_their_number_of_bonds": {"In": {"5": 67, "6": 33}, "Ga": {"4": 88, "5": 12}, "Zn": {"3": 12, "4": 75, "5": 12}, "O": {"3": 64, "4": 36}}, "bonds'_quartiles_Å": {"In–O": [2.088, 2.149, 2.223], "Ga–O": [1.825, 1.848, 1.88], "Zn–O": [1.936, 1.985, 2.068]}, "percent_of_linked_polyhedra_that_share": {"a corner": 80, "an edge": 20, "a face": 0}, "radius_of_a_cell's_widest_void_to_the_nuclei_Å": 3.4, "Bragg_strength": 0.2, "percent_of_crystal-like_atoms": 2, "mean_Bader_charges_e": {"In": 1.94, "Ga": 1.93, "Zn": 1.31, "O": -1.3}}, "edge_states_in_HSE06": {"highest_filled": {"atoms_that_it_is_spread_over": 4, "percent_on": {"In": 2, "Ga": 1, "Zn": 13, "O": 84}}, "lowest_empty": {"atoms_that_it_is_spread_over": 146, "percent_on": {"In": 22, "Ga": 11, "Zn": 14, "O": 52}}}, "warnings_on_these_values": ["permittivities: soft_polar_mode"], "values": {"gap, in eV": {"r²SCAN": 1.4, "TASK": 2.39, "HSE06": 2.55, "HISS": 3.44, "DD-PBE0": 3.81, "DD-RSH-CAM": 4.63, "G₀W₀ on r²SCAN": 3.16}, "valence edge against a reference at the O atoms, in eV": {"r²SCAN": -10.03, "TASK": -10.5, "HSE06": -10.88, "HISS": -11.91, "DD-PBE0": -11.72, "DD-RSH-CAM": -12.57}, "conduction edge against a reference at the O atoms, in eV": {"r²SCAN": -8.62, "TASK": -8.11, "HSE06": -8.33, "HISS": -8.46, "DD-PBE0": -7.91, "DD-RSH-CAM": -7.94}, "electron's effective mass, in m₀": {"r²SCAN": 0.288, "TASK": 0.354, "HSE06": 0.311}, "optical permittivity ε∞": {"r²SCAN": 3.56, "DD-PBE0": 3.16}, "ions' part of the static permittivity": {"r²SCAN": 6.5}, "density, in g/cm³": {"r²SCAN": 5.1}, "mean In–O bond, in Å": {"r²SCAN": 2.164}, "mean Ga–O bond, in Å": {"r²SCAN": 1.865}, "mean Zn–O bond, in Å": {"r²SCAN": 2.004}, "mean number of bonds of In": {"r²SCAN": 5.33}, "mean number of bonds of Ga": {"r²SCAN": 4.12}, "mean number of bonds of Zn": {"r²SCAN": 4.0}, "mean number of bonds of O": {"r²SCAN": 3.36}}, "ageing_in_r²SCAN": {"trials": 794, "of_which_lowered_the_cell": 9, "lower_forms_taken": 7, "each_cell's_fall_in_energy_eV": [1.1], "like_trials_afterwards_at_random_sites": 24, "falls_of_over_0.04_eV_in_those": []}, "note_on_the_runs": "A run of the ageing, or of its test, holds dozens to hundreds of relaxations, of which only the longest gives the steps and atoms below. A figure in a warning there is one run's.", "run_times": ["anneals by molecular dynamics, and relaxations with a learned potential, and not DFT, 7 runs (168 atoms): 190 to 1,215 s each on one shared H100.", "r²SCAN relaxation of the atoms and the volume, in our DFT code, 4 runs (168 atoms): 9 to 16 s each on one H200.", "r²SCAN relaxations that age the cell, in our DFT code, 3 runs (167 to 169 atoms): 795 to 1,214 s each on one H200.", "permittivities by perturbation theory, in r²SCAN and then DD-PBE0, in our DFT code (168 atoms): 206 s on one H200.", "single points in r²SCAN, TASK, HSE06, HISS, DD-PBE0, DD-RSH-CAM, with the search for lower states, in our DFT code (168 atoms): 227 s on one H200.", "G₀W₀ on r²SCAN, in our DFT code (168 atoms): 45 s on one H200.", "effective masses by perturbation theory, in r²SCAN, TASK and HSE06, in our DFT code (168 atoms): 34 s on one H200.", "r²SCAN relaxations that test the cell's ageing, in our DFT code (167 atoms): 90 s on one H200."]}